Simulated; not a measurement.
{"formula": "W", "space_group": "Pm-3n", "property": "lattice thermal conductivity", "of": {"temperature_K": 300}, "method": {"name": "the phonons' Boltzmann equation with three-phonon, four-phonon and isotope scattering but none by electrons, and wave-like tunnelling between branches, on forces from r²SCAN", "program": "The DFT code, phono3py 4.13 and FourPhonon 1.3, with our own scripts for the force constants", "known_error": "In our test on six metals, against the lattice's part in published calculations that have the electrons' scattering, three came within 15% and three were about 2 to 4 times too high, and four carbides and nitrides that we checked for their high values were 4 to 9 times too high."}, "notes": ["The conductivity is a mean over directions, for the perfect lattice as it is at 0 K, whether or not that survives to this temperature.", "The force constants were fitted to the forces in 62 randomly displaced supercells.", "In r²SCAN the crystal has no gap, or one of under 0.1 eV. Heat that electrons carry, which is most of a good metal's, is left out, and so is their scattering of phonons. In our test, InAs, InSb and black phosphorus, whose calculated gaps are under 0.1 eV, came within 13% of their measured conductivities. Cu, TiC and θ-TaN came within 15% of the lattice's part in published calculations that have that scattering, but W was 4 times as high. Al was about 2 to 3.5 times as high as published even without it.", "The strongest bonds set the cubic forces' share, which says little of a loosely held atom.", "The carriers' medians are weighted by the heat that each mode carries, and that of the free path needn't be the product of the other two. These medians follow whichever modes still carry the heat, so more scattering can raise them.", "Branches are counted from the lowest at each wavevector.", "The phonons' mesh has 1,331 wavevectors, and a listed mode's share of the heat is that of all its equivalent wavevectors together. The modes nearest Γ also stand for the longer waves that the mesh misses, so their shares, and those of the lowest frequencies, depend on the mesh.", "Tunnelling between branches is in the conductivity, and is left out of the shares of the heat and of the medians. Tunnelling isn't calculated again for any figure in grains, with one isotope or without four-phonon scattering.", "The grains' walls are taken to scatter every phonon.", "The heat capacity and the diffusivity too are the vibrations' alone.", "The supercells' electrons are smeared by 0.2 eV, which weakens any anomaly that comes from the Fermi surface.", "Wavevectors q are in the reciprocal axes of the conventional cell.", "The values leave out spin–orbit coupling.", "The remaining notes are on the crystal's structure and ground state.", "A real form can lie above another if it is made at high pressure or temperature. DFT can also misrank two forms, as r²SCAN puts rutile above anatase, and hcp Co above bcc."], "caution": "Some of these results are doubtful; see the notes after them.", "structure": {"cell": {"a": 5.054}, "sites": [["W", "2a", 0, 0, 0], ["W", "6c", 0.25, 0, 0.5]], "relaxed_in": "r²SCAN", "starting_structure": "a calculated one from the Open Quantum Materials Database"}, "values": {"conductivity_W_per_m_K": 69, "isotopically_pure_conductivity_W_per_m_K": 79, "conductivity_in_100_nm_grains_W_per_m_K": 31, "lattice_thermal_diffusivity_mm2_per_s": 28, "isochoric_heat_capacity_MJ_per_m3_K": 2.45, "heat_carriers": {"median_free_path_nm": 120, "median_speed_km_per_s": 2.3, "median_lifetime_ps": 51, "percent_of_heat_capacity_that_carries_half_the_heat": 7.1}, "frequency_below_which_heat_is_carried_cm-1": {"50%": 108, "90%": 170}, "percent_of_heat_by_frequency_cm-1": {"0 to 20": 4, "20 to 40": 5, "40 to 60": 8, "60 to 80": 11, "80 to 100": 14, "100 to 120": 19, "120 to 140": 17, "140 to 160": 12, "160 to 180": 3, "180 to 200": 3, "over 200": 5}, "percent_of_heat_by_branch": {"1": 16, "2": 13, "3": 16, "4": 9, "5": 8, "6": 5, "7 to 24": 35}, "modes_that_carry_the_most_heat": [{"branch": 3, "at": "q = (1/11, 1/11, 0)", "equivalent_wavevectors": 12, "frequency_cm-1": 43, "speed_km_per_s": 5.0, "lifetime_ps": 100, "percent_of_heat": 1.7}, {"branch": 3, "at": "q = (1/11, 0, 0)", "equivalent_wavevectors": 6, "frequency_cm-1": 34, "speed_km_per_s": 5.6, "lifetime_ps": 120, "percent_of_heat": 1.5}, {"branch": 4, "at": "q = (3/11, 2/11, 1/11)", "equivalent_wavevectors": 48, "frequency_cm-1": 105, "speed_km_per_s": 3.5, "lifetime_ps": 60, "percent_of_heat": 1.5}, {"branch": 3, "at": "q = (2/11, 1/11, 1/11)", "equivalent_wavevectors": 24, "frequency_cm-1": 73, "speed_km_per_s": 4.8, "lifetime_ps": 58, "percent_of_heat": 1.4}, {"branch": 1, "at": "q = (1/11, 1/11, 0)", "equivalent_wavevectors": 12, "frequency_cm-1": 20, "speed_km_per_s": 2.3, "lifetime_ps": 390, "percent_of_heat": 1.4}, {"branch": 1, "at": "q = (1/11, 0, 0)", "equivalent_wavevectors": 6, "frequency_cm-1": 14, "speed_km_per_s": 2.3, "lifetime_ps": 640, "percent_of_heat": 1.4}, {"branch": 2, "at": "q = (1/11, 0, 0)", "equivalent_wavevectors": 6, "frequency_cm-1": 14, "speed_km_per_s": 2.3, "lifetime_ps": 640, "percent_of_heat": 1.4}, {"branch": 3, "at": "q = (2/11, 2/11, 1/11)", "equivalent_wavevectors": 24, "frequency_cm-1": 86, "speed_km_per_s": 4.3, "lifetime_ps": 69, "percent_of_heat": 1.3}], "heat_capacity_weighted_anharmonic_linewidth_percent_of_frequency": 0.1, "cubic_forces_at_classical_thermal_displacements_percent_of_harmonic": 8, "four_phonon_percent_of_heat_carrying_phonons_scattering": 5, "tunnelling_percent_of_conductivity": 1}, "measured": ["Measured on W (Im-3m): thermal conductivity 174 W/(m K) (solid).", "Measured on W (Im-3m): thermal conductivity 173 W/(m K) (298 K, bulk).", "Measured on W (bcc, Im-3m): thermal conductivity 178 W/(m K) (323 K)."], "ground_state": {"method": "r²SCAN", "program": "dft", "energy_above_hull_meV_per_atom": 111, "magnetic_order": "none"}, "notes_on_the_results": {"notes": ["Its phonons live so long that scattering by electrons, which is left out, may well dominate. So the conductivity may be several times too high, and fall too fast with temperature.", "The conductivity would be 7% higher without four-phonon scattering, and 8% lower in the relaxation-time approximation.", "Our own correction for the longest sound waves, which phono3py's mesh samples poorly, gives 4% of the conductivity.", "A separate calculation of its harmonic spectrum, by frozen waves, found no imaginary mode at its own wavevectors.", "The remaining notes are on the crystal's structure and ground state.", "The crystal lies 111 meV per atom above another structure of this formula, a measured one (COD 9006486) in space group Im-3m."]}, "run_times": {"this_property": ["Drawing of randomly displaced supercells: 1 s on 4 vCPUs (Intel Xeon).", "r²SCAN single point, 66 runs: from 16 s (24 atoms, 48 k-points) to 83 s (40 atoms, 60 k-points) on 16 vCPUs, summing to 41 min.", "phono3py and FourPhonon, phonon Boltzmann transport with three-phonon scattering and randomly sampled four-phonon processes, after a fit of force constants to given forces (8 atoms, 1,331 three-phonon q-points): 67 s on 16 vCPUs (AMD EPYC).", "Together these used 11 vCPU-hours."]}}